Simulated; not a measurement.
{"formula": "LaNi2Ge2", "space_group": "I4/mmm", "property": "shifts of the vibrations at Γ with pressure", "method": {"name": "harmonic modes at Γ, from force constants by perturbation theory in r²SCAN, in cells with 2% less and more volume, with the shape and atoms relaxed", "program": "The DFT code, with our own scripts for the modes and their slopes", "known_error": "In our only test on a metal, Sb, the slope was nearly twice the measured one, while in 14 insulators without moments, half of 62 measured slopes, all under 10 cm⁻¹ per GPa, were met within 0.4."}, "notes": ["A Grüneisen parameter is −d ln ν/d ln V, and a slope is that times the frequency over the bulk modulus, both at zero pressure and 0 K.", "Under 50 cm⁻¹ neither a Grüneisen parameter nor a slope counts as a value, since a small error in the forces can change them much.", "In our tests, two codes' Grüneisen parameters differed by up to 0.15 for lines above 170 cm⁻¹, and mostly by up to 0.4 for those from 90 to 150, and none under 90 was compared. For a line near 90 cm⁻¹ that pressure softens fast, they were −5.9 and −4.4.", "In our tests on 20 non-magnetic metals in r²SCAN, 1.5 times the k-points along each axis changed the highest line's Grüneisen parameter by 3% or less in 18, and by 10 and 14% in the other two.", "The k-points can move a metal's low modes far: in our tests a denser mesh raised one by half in one metal, and made a large imaginary one real in another.", "Wavevectors q are in the reciprocal axes of the conventional cell."], "caution": "Some of these results are doubtful; see the notes after them.", "values": {"highest_mode_slope_cm-1_per_GPa": 3.0, "highest_mode_gruneisen_parameter": 1.42, "least_gruneisen_parameter_of_modes_from_50_cm-1": 1.38, "modes": [{"frequency_cm-1": 34, "symmetry": "Eg", "allowed_in": "Raman", "gruneisen_parameter": null, "slope_cm-1_per_GPa": null, "kinetic_energy_and_motion": "Ni 66%, Ge 34%"}, {"frequency_cm-1": 128, "symmetry": "Eu", "allowed_in": "infrared", "gruneisen_parameter": 2.4, "slope_cm-1_per_GPa": 2.7, "kinetic_energy_and_motion": "La 64%, Ni 23%"}, {"frequency_cm-1": 130, "symmetry": "A2u", "allowed_in": "infrared", "gruneisen_parameter": 2.1, "slope_cm-1_per_GPa": 2.5, "kinetic_energy_and_motion": "La 65%, Ge 23%"}, {"frequency_cm-1": 162, "symmetry": "B1g", "allowed_in": "Raman", "gruneisen_parameter": 1.6, "slope_cm-1_per_GPa": 2.3, "kinetic_energy_and_motion": "Ni 100%"}, {"frequency_cm-1": 187, "symmetry": "A1g", "allowed_in": "Raman", "gruneisen_parameter": 2.76, "slope_cm-1_per_GPa": 4.6, "kinetic_energy_and_motion": "Ge 100%"}, {"frequency_cm-1": 216, "symmetry": "A2u", "allowed_in": "infrared", "gruneisen_parameter": 1.38, "slope_cm-1_per_GPa": 2.7, "kinetic_energy_and_motion": "Ni 58%, Ge 41%; stretches Ni–Ge"}, {"frequency_cm-1": 235, "symmetry": "Eg", "allowed_in": "Raman", "gruneisen_parameter": 1.55, "slope_cm-1_per_GPa": 3.3, "kinetic_energy_and_motion": "Ge 66%, Ni 34%; stretches Ni–Ge"}, {"frequency_cm-1": 235, "symmetry": "Eu", "allowed_in": "infrared", "gruneisen_parameter": 1.42, "slope_cm-1_per_GPa": 3.0, "kinetic_energy_and_motion": "Ge 51%, Ni 48%; stretches Ni–Ge"}], "bulk_modulus_GPa": 111, "percent_change_of_axes_for_1_percent_of_volume": {"a": 0.27, "c": 0.45}}, "structure": {"cell": {"a": 4.18, "c": 9.919}, "sites": [["La", "2a", 0, 0, 0], ["Ni", "4d", 0, 0.5, 0.25], ["Ge", "4e", 0, 0, 0.3637]], "relaxed_in": "r²SCAN", "starting_structure": "a calculated one from the Materials Project"}, "ground_state": {"method": "r²SCAN", "program": "dft", "energy_above_hull_meV_per_atom": 0, "magnetic_order": "none"}, "notes_on_the_results": {"notes": ["If it's really a metal, free electrons largely hide the infrared lines.", "Its harmonic spectrum, by frozen waves, leaves it unsettled whether any mode is imaginary. The lowest came out at 5i cm⁻¹ at q = (0, 0, 1/4)."]}, "run_times": {"this_property": ["r²SCAN relaxation in a fixed cell, 4 runs (5 atoms, 1,125 k-points): from 7 s (3 steps) to 9 s (2 steps) on 16 vCPUs (AMD EPYC), summing to 30 s.", "r²SCAN relaxation in a fixed cell (5 atoms, 1,125 k-points, 3 steps): 17 s on 4 vCPUs (AMD EPYC).", "r²SCAN DFPT Γ-point phonons with their ground state, 3 runs (5 atoms, 1,125 k-points): 2.4 to 3.0 min each on 16 vCPUs (AMD EPYC), summing to 8.2 min.", "Together these used 2.3 vCPU-hours."]}}